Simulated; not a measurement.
{"formula": "NaCu2F8", "space_group": "C2/m", "property": "magnetic ground state among collinear orders", "method": {"name": "r²SCAN", "program": "dft", "known_error": "On oxides and halides that come out as metals without a U in our tests, it told rightly whether a magnet has a net moment or is an antiferromagnet in 25 of 44, and gave moments to 32 of 38 that have no magnetic order. Its competing phases and elements may have used any of our builds. Put on one zero, their energies agreed within 0.13 meV per atom in nine of ten, but about one magnetic run in fifty ended in another state."}, "notes": ["The moments are spins alone, and a site's is that within a sphere whose radius is about 0.4 of its atom's shortest bond.", "A label such as F2 counts that element's sites, in the structure's order.", "Without a U, r²SCAN can turn an insulating oxide or halide with moments into a metal.", "r²SCAN can give a metal moments that are too large, or that the real one lacks, and can choose the wrong order."], "caution": "Some of these results are doubtful; see the notes after them.", "structure": {"cell": {"a": 9.518, "b": 6.908, "c": 4.313, "beta": 91.24}, "sites": [["Na", "2a", 0, 0, 0], ["Cu", "4i", 0.3833, 0, 0.7469], ["F", "4i", 0.2017, 0, 0.7312], ["F", "4i", 0.4239, 0, 0.2453], ["F", "8j", 0.116, 0.2482, 0.2541]], "relaxed_in": "r²SCAN", "starting_structure": "a calculated one from the Alexandria database"}, "values": {"magnetic_order": "ferromagnetic", "kind_of_order_is_decided_in_this_method": false, "net_moment_μB_per_formula_unit": 1.0, "magnetisation_T": 0.082, "site_moments_μB": {"Cu": 0.3, "F2": 0.16}, "spin_polarisation_at_fermi_level_percent": -94, "whole_band_gap_of_the_insulating_spin_eV": 1.17, "list_of_orders": [{"order": "spins opposed in none of the Cu–Cu pairs at 3.09 Å and all at 4.76 Å", "energy_meV_per_magnetic_atom": 0.0}, {"order": "spins opposed in none of the Cu–Cu pairs at 3.09 Å and half at 4.76 Å", "energy_meV_per_magnetic_atom": 0.0}, {"order": "parallel spins", "energy_meV_per_magnetic_atom": 0}, {"order": "spins opposed in all of the Cu–Cu pairs at 3.09 Å and none at 4.76 Å", "energy_meV_per_magnetic_atom": 12.1}]}, "ground_state": {"method": "r²SCAN", "program": "dft", "energy_above_hull_meV_per_atom": 121}, "notes_on_the_results": {"notes": ["By their coarse meshes of k-points, the list's energies can be several meV off.", "The polarisation is averaged over about 0.1 eV, and is negative since it favours the minority spin.", "The magnetic order is undecided, since the lowest states are too close to rank with confidence. One of them has opposed spins and no net moment, and the values are for another. The pairs that F bridges at over 140° are Cu–F–Cu at 4.31 Å (160°).", "This is the lowest state found from 13 collinear starts. The list's distances and energies, per Cu, are from rougher runs with fewer k-points, on the structure relaxed from parallel spins. With the two compared states relaxed and with the full k-points, the best other state lies 0.1 meV per Cu higher. The list leaves out further states, from +12.6 up.", "The ground state's Fermi level lies about 0.5 eV below a gap of about 0.5 eV, with 1 hole between them for every 11 atoms. It is a half-metal, with its gap in the majority spin. The polarisation's average reaches an edge of that gap, so the polarisation isn't a half-metal's 100% in the other spin, and the crystal may only be near one."]}}